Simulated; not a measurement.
{"formula": "FeOCl", "space_group": "Pmmn", "property": "how the gap and the moments change with volume and pressure", "method": {"name": "a calculation under pressure, starting from the crystal as relaxed in BLYP", "program": "our DFT code", "run_in": "BLYP", "as_run": ["Our DFT code calculated the response to pressure, in BLYP."], "in_general": "The crystal is held at 2% less and more volume, or 1% if its gap is narrow, with its shape and atoms relaxed, in the ground state's own method and magnetic order. The gap is that method's own, and not a hybrid's. No slope counts where the two sides differ widely, as when another band edge or spin state takes over. Our DFT code or VASP gives each cell's forces, stress, moments and levels. Our DFT code relaxes the atoms, and our own scripts do so for VASP, whose stress they correct for its cutoff. They also choose the cells and take differences."}, "notes": ["Our DFT code calculated the response to pressure, in BLYP."], "caution": "Some of these results are doubtful; see the notes after them.", "structure": {"origin_choice": 2, "cell": {"a": 3.45, "b": 3.702, "c": 12.314}, "sites": [["Fe", "2a", 0.25, 0.25, 0.0788], ["O", "2b", 0.25, 0.75, 0.0334], ["Cl", "2b", 0.25, 0.75, 0.7855]], "relaxed_in": "BLYP", "starting_structure": "a measured one from the Crystallography Open Database"}, "values": {"gap's_slope_with_the_logarithm_of_the_volume_in_eV": null, "gap's_slope_with_pressure_in_meV_per_GPa": null, "least_direct_gap's_slope_with_the_logarithm_of_the_volume_in_eV": null, "growth_of_the_moments_for_1%_more_volume_in_%": null, "bulk_modulus_under_hydrostatic_pressure_in_GPa": null}, "notes_on_the_results": {"notes": ["Under pressure: the cell has a strain that costs next to nothing, so no slope is given."], "on_the_method": {"caveats": ["Its layers, chains or molecules are all but unbound in this functional, so its volume probably depends on where the relaxation stopped."]}}, "run_times": {"this_calculation": ["Our DFT code, BLYP relaxation in a fixed cell, 5 runs (12 atoms, 128 k-points, spin-polarised): from 6 s (1 step) to 30 s (5 steps) on 16 vCPUs (AMD EPYC), summing to 1.7 min."]}}